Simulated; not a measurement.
{"title": "SF₄ breaking the last Si–N back bond of (*N)SiF₃, on β-Si₃N₄(0001) with 6.0 NH₂ and 6.0 NH per nm² (after 2 HF)", "sort": "cleavage of the last back bond", "process": "chemical etching, by neutral molecules or atoms in a vacuum, with no ions, light or solvent", "equation": "(*N)SiF₃ + SF₄(g) → *N(SF₃) + SiF₄(g)", "notation": "A star marks an atom that is bound to the rest of the solid, a dot a dangling bond, and (g) one molecule or atom in the gas.", "surface": "β-Si₃N₄(0001) with 6.0 NH₂ and 6.0 NH per nm². On the reacting Si atom, F took the place of NH₂. The surface had already been through (*N)₂(*NH)SiF + HF(g) → (*N)₂SiF₂···*NH₂. Then came (*N)₂SiF₂ + HF(g) → (*N)SiF₃ + *NH. Each earlier step gave the lowest such product that a search found, whatever its barrier. In the form from which the energies count, the reacting atom also has a dative bond (Si85–N148), which the step's equation leaves out.", "molecules": ["SF₄, sulfur tetrafluoride"], "series": [{"series": "A molecule breaks one of a surface atom's bonds (the proton's relay: none; the surface: β-Si₃N₄(0001) with 6.0 NH₂ and 6.0 NH per nm²; the site: 1; the bond: to *N (a back bond); the atom's end groups: F₃; the atom's bonds to the solid: 1; the earlier steps: 2 × HF)", "what_changes": "the etchant", "here": "SF₄"}, {"series": "A molecule breaks one of a surface atom's bonds (the etchant: SF₄; the proton's relay: none; the atom's end groups: F₃; the atom's bonds to the solid: 1; the earlier steps: 2 × HF; the kind of bond: one to the solid)", "what_changes": "the surface and its site", "here": "β-Si₃N₄(0001) with 6.0 NH₂ and 6.0 NH per nm²; site 1; (*N)SiF₃; bond to *N (a back bond)"}, {"series": "A molecule breaks one of a surface atom's bonds (the etchant: SF₄; the proton's relay: none; the surface: β-Si₃N₄(0001) with 6.0 NH₂ and 6.0 NH per nm²; the site: 1; the atom's end groups at first: F; the kind of bond: one to the solid; the earlier steps' gas: HF)", "what_changes": "the number of earlier steps on that atom", "here": "2, (*N)SiF₃, bond to *N (a back bond)"}], "method": {"slab": "The slab was cut from the bulk crystal, with five atomic planes. Its lowest layers are held at the bulk's places, and their cut bonds are capped with H. Its top was annealed with the learned potential PET-MAD-S 1.6, and r²SCAN+rVV10 then chose among several forms. For this record DFT relaxed all but the 60 held atoms of the slab's 161 (Si₄₅N₆₈H₄₅F₃), in a periodic cell of 13.16 by 13.16 Å at 120° (1.50 nm²) that is 25 Å high. The cell's sides and the held atoms' places were set beforehand, with our DFT code, another plane-wave PAW code.", "dft": "Plane-wave PAW DFT in VASP 6.6.1, with a cutoff of 500 eV, the Γ point alone, Gaussian smearing of 0.01 eV and a dipole correction. Each gas is one molecule in a box, at the same cutoff. The PAW datasets are VASP's F_GW_new, H_GW, N_GW_new, S_h and Si, whose projectors are applied in real space on slabs. Structures were converged on r²SCAN+rVV10's own forces, to 0.03 eV/Å unless a doubt says otherwise, by our optimiser, in which a learned potential only chooses the next point. Each energy is then a single point from a fresh start, with its total moment held at a whole number. Where a closed shell on a slab had orbitals that polarise easily, or a narrow gap, a start with opposed moments was tried too, and a triplet if that won, if the gap was narrow or, in r²SCAN+rVV10, if one atom had filled and empty levels close together. A molecule with a small gap was tried at other total moments. Other methods began from r²SCAN+rVV10's moments, and on a slab kept an open shell's total. The lowest state is given, and that search can miss a lower one. The values in HSE06-D3(BJ), rev-vdW-DF2 and RPBE are such single points on r²SCAN+rVV10's structures, and not those methods' own minima or saddles. RPBE has no dispersion term, so can put a state that dispersion binds, as it does a large adsorbed molecule, far too high. Short launches in RPBE start each run, seed its spins, and print the charges of r²SCAN+rVV10's orbitals, which they then hold still. Their energies and forces, of which VASP can warn, aren't used. HSE06's exact exchange is on VASP's coarser grid (PRECFOCK = Fast), which by an estimate puts about 1% of such cases off by 0.02 to 0.05 eV, or over 10% of a small value.", "search": "Paths were searched with the potential PET-MAD (PET-MAD-S 1.6, learned from r²SCAN without spin), with D3(BJ) added. From 2 choices of reacting atoms it relaxed 167 poses with the bonds half made, tried to climb from 18 of them to saddles, and drove the bonds from 42 other starts, and found 3 paths, repeats included. One of the lowest paths was then tried in DFT. Each saddle has a negative curvature in DFT, and was followed down on both sides. A lower path, or another reaction altogether, may exist. Any barrier between the gas and the path's start wasn't searched for in DFT. Beside those counts, a second search from 33 new starts, with another learned potential, offered DFT no further path. The lowest product was also sought by a second search, from new starts.", "clusters": "A value “on a cluster” is the slab's in HSE06-D3(BJ), plus the named method's less HSE06-D3(BJ)'s on H8F7N3SSi3, which is cut from each structure around the reacting atoms, with H on its 4 cut bonds. A gas is its own cluster. Those runs are PySCF's, all-electron and scalar-relativistic (X2C), with density fitting and no counterpoise correction. The functionals are in x2c-TZVPPall with added diffuse functions, and the VV10 and rVV10 terms are evaluated on densities that were converged without them. Whatever the cluster leaves out, such as most of a molecule's binding by dispersion, stays the hybrid's. As a test of the cut, the change from r²SCAN+rVV10 to HSE06-D3(BJ) in the reaction energy differs by 0.10 eV between cluster and slab, or 21% of that value. In six steps of deposition, ωB97M-V's values on a cluster lay a mean 0.07 eV (6%) from its values on the whole slab in our DFT code, mostly binding more, and 0.19 eV (25%) for one adsorption.", "zero_point_terms": "They are harmonic, from the vibrations of 12 atoms at and around the reacting bonds, with all the others held. DFT's are from central differences of 0.03 Å, which soften the turning of an X–H, so that a free H₂'s or HF's reads up to about 200i cm⁻¹. "}, "known_errors": ["Where 17 saddles from the same search were set against experiments, mostly for small molecules on silicon and metals, r²SCAN+rVV10's energy from the gas was off by 0.38 eV on average (70% of their mean size), and too low in 16. Against seven measured activation energies of eliminations from silanes, halodisilanes and germanes in the gas, r²SCAN+rVV10 with zero-point terms was off by 0.18 eV on average (8%), and missed our mark on the changes between like reactions (0.28 eV off, or about 100% of their mean size). On those molecules ωB97M-V (7%) and CCSD(T) (5%) met our marks. The highest step of one atom's removal didn't predict the measured activation energies of eight whole etches of Si and SiO₂, and missed our mark. Three of those, all by halogens or their atoms, had a stage for which no path to a stable product was found, and the other five were off by 0.8 eV on average (about 80%). These checks, and any counts of repeated searches, are from calculations in our DFT code, another code. The quickest 26 of 28 steps that were searched afresh in both codes had the same sort of outcome, though in one a search found only a part of the path. Their r²SCAN+rVV10 barriers and other energies differed by a mean 0.018 eV (under 2%), and by at most 0.05 eV but for two reaction energies (0.13 and 0.28 eV), whose searches probably found different products. The other 2 weren't compared.", "In a random 44 steps with a whole barrier, a harder search from another seed moved that by a mean 0.04 eV (3%), and lowered no highest saddle by over 0.05 eV, but in two it found only a barrier 0.3 or 0.5 eV (5 or 48%) higher. Of eight with a partial or stray path, it lowered one by 1.05 eV (75% of those barriers' mean). Of 11 with no barrier, it gave a saddle in one. ", "Energies are electronic ones, extrapolated to no smearing, with no zero-point, thermal or entropy terms and no spin–orbit coupling. They hold for this slab and coverage, and the slab's size wasn't varied for this case.", "A surface that earlier steps prepared may not be in its lowest form. "], "doubts": ["The crystal's own narrow channels run straight through the slab, to its held back.", "Some of these results are doubtful; see the notes after them."], "reacting_bonds": {"mechanism_searched": "The reacting Si atom gains F, and the N atom from which it parts gains SF₃.", "site_and_mechanism": "directly", "bonds_to_form": ["Si85–F165", "N94–S162"], "bonds_to_break": ["F165–S162", "Si85–N94"]}, "outcome": "Two saddles were found on the path.", "values": [{"quantity": "barrier, for a later part of the step", "definition": "The energy of saddle 1 less that of the adsorbed complex. It's the path's largest rise from a minimum to a later saddle. The path itself starts 0.49 eV above the latter, and no barrier between those two was calculated.", "eV": {"r²SCAN+rVV10": 1.71, "HSE06-D3(BJ)": 1.89, "rev-vdW-DF2": 1.69, "RPBE": 2.12, "ωB97M-V on a cluster": 1.86}, "agreement": "The slab's 3 methods with dispersion span 0.20 eV, or 12% of r²SCAN+rVV10's value.", "zero_point_term_to_add_eV": {"r²SCAN+rVV10": -0.01}}, {"quantity": "saddle's energy from the gas, for a later part of the step", "definition": "The energy of saddle 1 less that of the reactants apart. It's negative where the saddle lies below the gas's level.", "eV": {"r²SCAN+rVV10": 1.1, "HSE06-D3(BJ)": 1.42, "rev-vdW-DF2": 1.1, "RPBE": 2.13, "ωB97M-V on a cluster": 1.4}, "agreement": "The slab's 3 methods with dispersion agree on the sign, and span 0.32 eV, or 29% of r²SCAN+rVV10's value. RPBE, without dispersion, has the same sign as r²SCAN+rVV10.", "zero_point_term_to_add_eV": {"r²SCAN+rVV10": 0.0}}, {"quantity": "reverse barrier, for a part of the step", "definition": "The energy of saddle 1 less that of intermediate 1. It's the largest such rise on the way back from the path's end. Each method takes its own largest such value, among the sound states that it calculated, so in RPBE it's from the path's end to saddle 1.", "eV": {"r²SCAN+rVV10": 1.17, "HSE06-D3(BJ)": 1.3, "rev-vdW-DF2": 1.09, "RPBE": 1.36, "ωB97M-V on a cluster": 1.25}, "agreement": "The slab's 3 methods with dispersion span 0.21 eV, or 18% of r²SCAN+rVV10's value.", "zero_point_term_to_add_eV": {"r²SCAN+rVV10": -0.01}}, {"quantity": "adsorption energy", "definition": "The energy of the adsorbed complex less that of the reactants apart. It's negative where the gas binds, before it reacts. Only places near the reacting sites were searched.", "eV": {"r²SCAN+rVV10": -0.61, "HSE06-D3(BJ)": -0.47, "rev-vdW-DF2": -0.59, "RPBE": 0.01, "ωB97M-V on a cluster": -0.47}, "agreement": "The slab's 3 methods with dispersion agree on the sign, and span 0.14 eV, or 23% of r²SCAN+rVV10's value.", "zero_point_term_to_add_eV": {"r²SCAN+rVV10": 0.01}}, {"quantity": "reaction energy", "definition": "The energy of the products apart less that of the reactants apart. It's negative where the step releases energy. The surface after was relaxed from this path's end, and may not be in its lowest form.", "eV": {"r²SCAN+rVV10": 0.48, "HSE06-D3(BJ)": 0.63, "rev-vdW-DF2": 0.44, "RPBE": 0.49, "ωB97M-V on a cluster": 0.68}, "agreement": "The slab's 3 methods with dispersion agree on the sign, and span 0.19 eV, or 40% of r²SCAN+rVV10's value. RPBE, without dispersion, has the same sign as r²SCAN+rVV10.", "zero_point_term_to_add_eV": {"r²SCAN+rVV10": -0.03}}, {"quantity": "reaction energy to the lowest product found", "definition": "The same equation's energy, to the lowest product of a separate search over sites and conformers, which a learned potential proposed and DFT relaxed. No path to that product was calculated. This case's series take this value. Its route or site: directly. In it N94 is bonded to S162, Si88 and Si91; S162 is bonded to N94, F164, F165 and F166.", "eV": {"r²SCAN+rVV10": -0.84, "HSE06-D3(BJ)": -0.63, "rev-vdW-DF2": -0.8, "RPBE": -0.58}, "agreement": "The slab's 3 methods with dispersion agree on the sign, and span 0.21 eV, or 25% of r²SCAN+rVV10's value. RPBE, without dispersion, has the same sign as r²SCAN+rVV10."}, {"quantity": "reaction energy before anything leaves", "definition": "The energy of the path's end less that of the reactants apart.", "eV": {"r²SCAN+rVV10": 0.13, "HSE06-D3(BJ)": 0.32, "rev-vdW-DF2": 0.2, "RPBE": 0.77, "ωB97M-V on a cluster": 0.35}, "agreement": "The slab's 3 methods with dispersion agree on the sign, and span 0.19 eV, or 146% of r²SCAN+rVV10's value. RPBE, without dispersion, has the same sign as r²SCAN+rVV10.", "zero_point_term_to_add_eV": {"r²SCAN+rVV10": -0.01}}, {"quantity": "desorption energy of what leaves", "definition": "The energy of the products apart less that of the path's end. It includes the surface's relaxation afterwards, and no barrier to it was searched for. In r²SCAN+rVV10 its surface after the step lies 1.32 eV above the lowest product found, so a better way to the gas may need up to that much less.", "eV": {"r²SCAN+rVV10": 0.35, "HSE06-D3(BJ)": 0.31, "rev-vdW-DF2": 0.23, "RPBE": -0.28, "ωB97M-V on a cluster": 0.33}, "agreement": "The slab's 3 methods with dispersion agree on the sign, and span 0.12 eV, or 34% of r²SCAN+rVV10's value. RPBE, without dispersion, has the opposite sign to r²SCAN+rVV10.", "zero_point_term_to_add_eV": {"r²SCAN+rVV10": -0.02}}], "notes": ["The search met a form of the surface 0.13 eV below the one that it began from, and energies count from the lower. A state that doesn't share that form may be too high by about as much.", "Where two minima follow each other on the path, the saddle between them wasn't located. They can differ in conformation or in bonding."], "states": {"about": "All of these are r²SCAN+rVV10's, unless a key names another method. An atom's number is its place in the cell, and a bonded neighbour is any atom within about 1.3 times the sum of the covalent radii, which at a saddle can be a mere contact. Energies count from the surface before the step, with any arriving gas far away. An imaginary wavenumber is from DFT's curvature along a direction that the optimiser's model gave, so its size is roughly a lower limit. A slab's gap and edges are those of the whole thin slab at its k-points, surface states and underside included, so they aren't the material's own. Where a molecule has no bound empty level, its LUMO is a state of its box. The dipole is the whole cell's, and is positive where its positive end is on top. Bader's charges are from VASP's smooth valence density, in basins that critic2 found, and in tests lay up to 0.23 e from those of our DFT code (about 6% of Si's, and 10% of H's). ", "in_order": [{"state": "the surface before the step", "is": "a minimum", "lengths_Å": {"Si85–N94": 1.74}, "bonded_neighbours_Å": {"Si85": "F157 1.61, F160 1.62, F158 1.64, N94 1.74, N148 2.06", "N94": "Si91 1.72, Si85 1.74, Si88 1.74"}, "bader_charges_e": {"Si85": 3.23, "N94": -2.29}, "gap_eV": {"r²SCAN+rVV10": 4.06, "HSE06-D3(BJ)": 4.61}, "band_edges_from_the_vacuum_eV": {"r²SCAN+rVV10": {"highest_filled": -4.98, "lowest_empty": -0.92}, "HSE06-D3(BJ)": {"highest_filled": -5.58, "lowest_empty": -0.98}}, "dipole_e_Å": 0.15}, {"state": "the arriving gas", "is": "a molecule of SF₄", "lengths_Å": {"F165–S162": 1.67}, "bonded_neighbours_Å": {"S162": "F163 1.56, F164 1.56, F165 1.67, F166 1.67", "F165": "S162 1.67"}, "bader_charges_e": {"S162": 2.6, "F165": -0.65}, "homo_lumo_gap_eV": {"r²SCAN+rVV10": 5.7, "HSE06-D3(BJ)": 7.05}}, {"state": "the adsorbed complex", "is": "a minimum off the path, the lowest that was found with the gas whole, which may lie at another site", "energy_eV": -0.61, "lengths_Å": {"F165–S162": 1.72, "S162–N133": 2.29, "F164–H147": 2.21}, "bonded_neighbours_Å": {"N133": "H137 1.02, H135 1.02, Si86 1.77", "H147": "N141 1.01", "S162": "F164 1.58, F163 1.61, F165 1.72, F166 1.73", "F164": "S162 1.58", "F165": "S162 1.72"}, "bader_charges_e": {"N133": -1.54, "H147": 0.48, "S162": 2.38, "F164": -0.67, "F165": -0.65, "sum over the atoms from the gas": -0.25}, "gap_eV": {"r²SCAN+rVV10": 3.44, "HSE06-D3(BJ)": 4.41}, "dipole_e_Å": -0.4}, {"state": "the path's start", "is": "a minimum", "energy_eV": -0.13, "lengths_Å": {"Si85–F165": 4.22, "N94–S162": 4.58, "F165–S162": 1.68, "Si85–N94": 1.74}, "other_bonds_since_the_reactants": "Si85–N139 formed, and Si85–N148 parted"}, {"state": "saddle 1", "is": "a saddle", "energy_eV": 1.1, "lengths_Å": {"Si85–F165": 1.86, "N94–S162": 2.66, "F165–S162": 1.94, "Si85–N94": 2.24}, "angles_deg": {"S162–F165–Si85": 121, "N94–Si85–F165": 81, "F165–S162–N94": 69, "Si85–N94–S162": 84}, "bonded_neighbours_Å": {"Si85": "F158 1.62, F157 1.62, F160 1.65, F165 1.86, N139 1.86, N94 2.24", "N94": "Si88 1.71, Si91 1.78, Si85 2.24", "S162": "F163 1.54, F164 1.59, F166 1.62, F165 1.94", "F165": "Si85 1.86, S162 1.94"}, "bader_charges_e": {"Si85": 3.24, "N94": -2.09, "S162": 2.45, "F165": -0.73}, "gap_eV": {"r²SCAN+rVV10": 1.84, "HSE06-D3(BJ)": 2.75}, "dipole_e_Å": -0.12, "other_bonds_since_the_reactants": "Si85–N139 formed, and Si85–N148 parted"}, {"state": "intermediate 1", "is": "a minimum", "energy_eV": -0.07, "lengths_Å": {"Si85–F165": 1.64, "N94–S162": 1.77, "F165–S162": 3.28, "Si85–N94": 3.52}, "bonded_neighbours_Å": {"Si85": "F158 1.61, F157 1.62, F165 1.64, F160 1.68, N139 1.84", "N94": "Si88 1.77, Si91 1.81, S162 1.77", "S162": "F163 1.56, F166 1.62, F164 1.74, N94 1.77", "F165": "Si85 1.64"}, "bader_charges_e": {"Si85": 3.27, "N94": -1.86, "S162": 2.23, "F165": -0.85}, "gap_eV": {"r²SCAN+rVV10": 2.55, "HSE06-D3(BJ)": 3.63}, "dipole_e_Å": -0.59, "other_bonds_since_the_reactants": "Si85–N139 formed, and Si85–N148 parted"}, {"state": "intermediate 2", "is": "a minimum", "energy_eV": -0.06, "lengths_Å": {"Si85–F165": 1.61, "N94–S162": 1.74, "F165–S162": 4.61, "Si85–N94": 3.81}, "other_bonds_since_the_reactants": "Si85–N139 and Si88–S162 formed, and Si85–N148 parted"}, {"state": "saddle 2", "is": "a saddle", "energy_eV": 0.14, "lengths_Å": {"Si85–F165": 1.56, "N94–S162": 1.69, "F165–S162": 4.37, "Si85–N94": 4.33}, "angles_deg": {"S162–F165–Si85": 76, "N94–Si85–F165": 99, "F165–S162–N94": 96, "Si85–N94–S162": 76}, "bonded_neighbours_Å": {"Si85": "F160 1.56, F165 1.56, F157 1.57, F158 1.57", "N94": "S162 1.69, Si91 1.81, Si88 1.83", "S162": "F163 1.57, F166 1.62, F164 1.82, N94 1.69, Si88 2.73", "F165": "Si85 1.56"}, "bader_charges_e": {"Si85": 3.29, "N94": -1.85, "S162": 2.21, "F165": -0.83}, "gap_eV": {"r²SCAN+rVV10": 2.51, "HSE06-D3(BJ)": 3.57}, "dipole_e_Å": -0.07, "other_bonds_since_the_reactants": "Si88–S162 formed, and Si85–N148 parted"}, {"state": "the path's end", "is": "a minimum", "energy_eV": 0.13, "lengths_Å": {"Si85–F165": 1.56, "N94–S162": 1.68, "F165–S162": 4.01, "Si85–N94": 4.45}, "bonded_neighbours_Å": {"Si85": "F160 1.56, F165 1.56, F158 1.57, F157 1.57", "N94": "S162 1.68, Si91 1.81, Si88 1.83", "S162": "F163 1.57, F166 1.62, F164 1.82, N94 1.68, Si88 2.73", "F165": "Si85 1.56"}, "bader_charges_e": {"Si85": 3.29, "N94": -1.85, "S162": 2.21, "F165": -0.83}, "gap_eV": {"r²SCAN+rVV10": 2.48, "HSE06-D3(BJ)": 3.54}, "dipole_e_Å": -0.01, "other_bonds_since_the_reactants": "Si88–S162 formed, and Si85–N148 parted"}, {"state": "the surface after the step", "is": "a minimum", "lengths_Å": {"N94–S162": 1.68}, "bonded_neighbours_Å": {"N94": "S162 1.68, Si91 1.81, Si88 1.83", "S162": "F163 1.58, F166 1.61, F164 1.83, N94 1.68, Si88 2.75"}, "bader_charges_e": {"N94": -1.85, "S162": 2.2}, "gap_eV": {"r²SCAN+rVV10": 2.36, "HSE06-D3(BJ)": 3.41}, "band_edges_from_the_vacuum_eV": {"r²SCAN+rVV10": {"highest_filled": -5.0, "lowest_empty": -2.64}, "HSE06-D3(BJ)": {"highest_filled": -5.61, "lowest_empty": -2.21}}, "dipole_e_Å": 0.14, "other_bonds_since_the_reactants": "Si88–S162 formed"}, {"state": "the leaving gas", "is": "a molecule of SiF₄", "lengths_Å": {"Si85–F165": 1.56}, "bonded_neighbours_Å": {"Si85": "F160 1.56, F158 1.56, F157 1.56, F165 1.56", "F165": "Si85 1.56"}, "bader_charges_e": {"Si85": 3.3, "F165": -0.82}, "homo_lumo_gap_eV": {"r²SCAN+rVV10": 10.5, "HSE06-D3(BJ)": 11.51}}]}, "structures": {"about": "Positions in Å of the reacting groups and the atoms that hold them, with the vacuum along +z. The minima and saddles are r²SCAN+rVV10's. The slab is periodic in its plane, so two bonded atoms may be printed a cell apart.", "the path's start": "Si85 2.69 3.85 15.28; Si88 3.94 4.04 12.98; Si91 1.12 5.21 13.10; N94 2.31 4.01 13.59; N139 4.50 4.64 14.55; F157 1.31 3.16 15.83; F158 3.61 2.60 15.76; F160 2.65 5.10 16.27; S162 2.19 0.19 16.11; F163 2.14 0.82 17.53; F164 2.00 -1.33 16.49; F165 3.83 -0.07 16.34; F166 0.51 0.29 16.06", "saddle 1": "Si85 3.66 5.02 15.60; Si88 3.97 3.97 13.05; Si91 1.20 5.22 13.18; N94 2.50 4.22 13.86; N139 5.01 4.45 14.45; F157 2.26 5.30 16.37; F158 4.65 5.21 16.87; F160 3.82 6.55 15.00; S162 2.20 2.06 15.38; F163 1.19 2.95 16.13; F164 2.58 1.19 16.66; F165 3.56 3.24 16.11; F166 1.02 1.01 15.02", "saddle 2": "Si85 3.98 6.63 16.58; Si88 4.03 4.05 13.10; Si91 1.12 5.18 13.10; N94 2.29 3.92 13.66; N139 4.76 4.78 14.49; F157 2.66 5.84 16.26; F158 3.59 7.63 17.73; F160 4.48 7.51 15.39; S162 2.45 2.96 15.04; F163 1.04 3.34 15.63; F164 2.62 2.04 16.60; F165 5.10 5.71 17.16; F166 1.98 1.54 14.43", "the path's end": "Si85 3.81 6.58 16.90; Si88 4.03 4.06 13.10; Si91 1.12 5.18 13.10; N94 2.29 3.92 13.66; N139 4.73 4.83 14.49; F157 2.51 6.10 16.15; F158 3.33 7.41 18.14; F160 4.68 7.51 16.01; S162 2.45 2.96 15.03; F163 1.05 3.34 15.64; F164 2.63 2.05 16.60; F165 4.63 5.35 17.41; F166 1.98 1.54 14.43"}, "notes_on_the_results": {"doubts": ["The path's start lies 0.49 eV above the adsorbed complex. No path up to it was converged, so a higher saddle may lie there.", "By the path's start, Si85–N148 parted too. The equation doesn't show that, and the energies include it.", "By the path's start Si85 has already moved by over 1 Å, with Si85–N139 formed, and Si85–N148 parted. No saddle was located for that, and one may lie higher."]}, "run_times": ["search for the lowest product with the learned potential PET-MAD and D3(BJ), 4 runs (159 to 166 atoms): 512 to 945 s each on 16 vCPUs (AMD EPYC, Intel Xeon).", "relaxations with the learned potential PET-MAD and D3(BJ) (161 atoms): 590 s on 8 vCPUs (Intel Xeon).", "search for the step's paths with the learned potential PET-MAD and D3(BJ) (166 atoms): 20,307 s on 16 vCPUs (AMD EPYC).", "starts for a second search with the learned potential PET-MAD and D3(BJ) (166 atoms): 619 s on 8 vCPUs (Intel Xeon).", "searches for saddles and their ends with a learned potential, and not DFT (166 atoms): 305 s on one shared H100.", "first guesses at the step's saddles with the learned potential PET-MAD and D3(BJ) (166 atoms): 599 s on 16 vCPUs (Intel Xeon).", "relaxations with a learned potential, and not DFT (161 atoms): 55 s on one shared H100.", "checks of the proposed structures with the learned potential PET-MAD and D3(BJ) (166 atoms): 68 s on 8 vCPUs (AMD EPYC).", "single points of a molecule or a capped cluster in HSE06-D3(BJ), ωB97M-V, r²SCAN+rVV10, in a triple-zeta basis, in PySCF, 4 runs (5 to 17 atoms): 41 to 170 s each on 8 vCPUs (AMD EPYC, Intel Xeon).", "single points of a molecule or a capped cluster in HSE06-D3(BJ), ωB97M-V, r²SCAN+rVV10, in a triple-zeta basis, in PySCF, 5 runs (22 atoms): 168 to 236 s each on 16 vCPUs (AMD EPYC, Intel Xeon)."]}